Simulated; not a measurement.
{"formula": "ZrNiRhIr", "space_group": "Pmmm", "property": "magnetic moments under pressure", "method": {"name": "r²SCAN, from cells of slightly less and more volume with the shape and atoms relaxed, at 0 K", "program": "dft", "known_error": "In our tests of r²SCAN on three strongly magnetic metals, the net moment's fall with pressure was within 12% of the measured one in two of them, but three times too small in YFe₂, and in 29 crystals whose d ln m/d ln V was 1 or more, another meta-GGA found no magnetic order in half, and typically differed by a factor of two in the rest."}, "notes": ["The values leave out spin–orbit coupling."], "caution": "The crystal's structure or ground state is in some doubt; see the notes after the results.", "structure": {"cell": {"a": 3.784, "b": 3.908, "c": 3.951}, "sites": [["Zr", "1a", 0, 0, 0], ["Ni", "1g", 0, 0.5, 0.5], ["Rh", "1f", 0.5, 0.5, 0], ["Ir", "1d", 0.5, 0, 0.5]], "relaxed_in": "r²SCAN", "starting_structure": "a calculated one from the Alexandria database"}, "values": {"log_moment_slope_with_log_volume": 7.81, "hydrostatic_bulk_modulus_GPa": 224}, "ground_state": {"method": "r²SCAN", "program": "dft", "energy_above_hull_meV_per_atom": 16, "magnetic_order": "ferromagnetic", "kind_of_order_is_decided_in_this_method": false}, "notes_on_the_results": {"notes": ["With 2% less and more volume (steps of 0.02 in ln V), and the shape and atoms relaxed, in the same magnetic order, the pressure changes by +4.71 and −4.25 GPa, which is a bulk modulus of 224 GPa. Each 1% of volume changes a by 0.32%, b by 0.38% and c by 0.31%.", "The integral of the spin density's size, which is 0.22 μB per atom, changes by −14.67% when squeezed and by +16.56% when stretched, so d ln m/d ln V is 7.81. The net moment changes by −0.081 and +0.091 μB per formula unit.", "The remaining notes are on the crystal's structure and ground state.", "The magnetic order is undecided, since the lowest states are too close to rank with confidence. DFT often gives a metal weak moments that the real one lacks, so this one's may not be real."]}, "run_times": {"this_property": ["r²SCAN relaxation in a fixed cell, 6 runs (4 atoms, 3,456 k-points, spin-polarised, 1 step): 18 to 29 s each on 16 vCPUs, summing to 2.0 min."]}}